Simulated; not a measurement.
{"film": "amorphous In–Ga–Zn oxide (In:Ga:Zn = 4:2:3)", "defect": "one H in an oxygen vacancy", "series": "Single H atoms in oxygen vacancies in amorphous In–Ga–Zn oxide (In:Ga:Zn = 4:2:3), from site to site", "method": "Plane-wave PAW DFT in our DFT code, at the one k-point (¼, ¼, ¼) and at the film's own fixed lattice. r²SCAN found the structures, with the middle of a smooth cutoff at 330 eV in the searches and then at 540 eV. HSE06, DD-PBE0 and HISS are single points at those structures, at 510 eV. DD-PBE0 has 1/ε∞ = 0.267 of exact exchange, by the film's calculated ε∞, and HISS is a double range-separated hybrid. An even number of electrons was relaxed without spin, and then tested for a lower magnetic state in r²SCAN, but in the hybrids only at saddles with a narrow gap. \"HSE06, relaxed\" is no single point, but has each structure converged again in HSE06. At each charge DFT relaxed starting structures about the site, and for a full shell that stayed there a learned potential proposed more. The lowest form at the site was taken, which needn't be the lowest in the cell. Where hops were searched, it then settled, step by step, into any lower minimum that it reaches with its electrons kept, either over less than 0.2 eV or, if that minimum is no hop away, by a way no higher than its lowest hop. Values are for the settled form unless they say otherwise. Only forms with the H on metal were searched, and a hydroxyl beside trapped electrons may lie lower. Further electrons count as the defect's if a metal within 4.2 Å of the H has a good share of them, so their trap may be a new bond beside it. Some starts at −1 moved metals or an O by 1 to 3 Å to make room for one, and how fast such a form arises is unknown. The learned potential followed up only the first round of those starts, and only where that gave a new or lower form. A formation energy has the Fermi level at the conduction edge, counts O from ½O₂ and H from ½H₂ at rest, and has Kumagai and Oba's correction for a charge's images. A level (q/q′) is the Fermi level at which those charges tie. Levels are counted from the same method's conduction edge in the perfect cell, with its atoms at rest, so a negative one is in the gap and a positive one in the band. That edge is at Γ, from a 2×2×2 mesh. Electrons that spread over more than a quarter of the atoms are the band's, and give no value. Atoms' shares and charges, lengths and harmonic wavenumbers are r²SCAN's. A free energy adds the ideal gas and three modes for each atom that comes or goes, and no other change in the film's vibrations or edges. To see whether the glass itself had relaxed, each full shell's form was undone, with any missing O put back in the best of up to 25 holes. A form one hop away wasn't, and may include such a gain. It's the end of one of the lowest few hops, and others may end lower. In, Ga and Zn count as bonded to O within 2.65, 2.35 and 2.5 Å, and to H within 2.45, 2.2 and 2.25. A bond to O is broken or made if it passes that by 0.15 Å on both sides. Coordinates are in Å from the O, the vacant site, the H or the middle of two H.", "film's_making": "The film is modelled by 6 cubic, periodic and stoichiometric cells of 168 atoms, with no surface and no hydrogen of their own. A learned potential cooled each from a melt, at 10 K/ps from 1,900 to 700 K, at no pressure. 2 more of this film's cells were dropped for beginning to crystallise. r²SCAN relaxed the cells to zero pressure, though a cube keeps a shear stress of about 1 GPa, and aged them: it put a vacancy (neutral, and +2) or a proton at each O, or a hydride beside each metal atom, relaxed, undid that and relaxed again, and kept any form that was over 0.04 eV lower with no O–O or metal–metal bond. A wider search can still find lower ones. A sputtered or ALD film isn't made so, and its structure may differ.", "known_errors": "At 34 sites r²SCAN's search was repeated with twice the effort and another seed. Of their 60 forms, 49 kept their energy within 0.05 eV. Seven came out lower, by up to 0.4 eV (about 30% of r²SCAN's gap), and four higher, by up to 0.75. Forms in five compositions were relaxed again in cells eight times as large, in r²SCAN at the lower cutoff and with no new search. Some bare vacancies then gave their electrons to the band, and fell by 0.4 to 1.5 eV (30% of r²SCAN's gap or more), so the small cell can hold forms that a film wouldn't. They were all three neutral ones whose filled level lay within 0.3 eV of the conduction edge, three of 13 from there to 0.7, and seven of nine at +1 within 0.6, but none of 13 deeper forms. With electrons kept at the defect, 39 levels moved by 0.05 eV (root mean square; 4% of that gap), and 81 formation energies by 0.06, but 20 others, in which more than five atoms move over 0.5 Å, by 0.18 (15%). At the same structures, 16 r²SCAN levels differed in VASP by 0.04 eV, and 40 formation energies by 0.07 (root mean squares; 3 and 5% of the gap). From each method's conduction edge, 29 levels lay on average 0.57 eV higher in r²SCAN than in the RPA with G₀W₀'s edge, and 0.40 higher in HSE06 (19 and 14% of G₀W₀'s gap). DD-PBE0's and HISS's differed from the RPA's by 2 and 5% of it (root mean squares), though their gaps are 17% wider. Those tests were made before starts that rearrange the film were added at −1. With about twice the starts, that form's energy then stayed within 0.05 eV at 11 of 16 sites, fell at two, by up to 0.7 eV (about half of r²SCAN's gap), and rose at three, by up to 0.5. In cells eight times as large, 20 forms with two electrons trapped beside one H were relaxed again too. Five of the nine whose filled level lay over r²SCAN's conduction edge or within 0.3 eV of it gave them to the band, but none of 11 deeper ones. With their electrons kept, their levels moved by 0.05 eV (root mean square; 3% of r²SCAN's gap). ", "lab_check": "We found no measured thermodynamic level or formation energy of this defect in an amorphous film, so those and their trends with composition are unchecked. In crystalline ZnO, r²SCAN makes H on an O site a shallow donor, as is observed. Five of hydrogen's harmonic wavenumbers in crystalline ZnO and In₂O₃ were 5.3% from measured ones in r²SCAN (root mean square, with the stretches' anharmonicity taken out), which just misses our bar of 5%. This defect's two were 8% low and 5% high. HSE06's gap of amorphous InGaZnO₄ is 21% under measured ones, and DD-PBE0's and HISS's are 8 to 9% over.", "cell": {"atoms": "In32 Ga16 Zn24 O96", "side_Å": 12.91, "film's_density_g/cm³": 6.04}, "site": "cell 5, site 96 (In2Ga), an O that was chosen at random, apart from its cell's others", "that_O_in_the_perfect_film": {"its_metals_(and_how_many_O_each_has)": "Ga at 1.85 Å (4 O), In at 2.09 Å (6 O), In at 2.14 Å (6 O)", "Bader_charge_e": -1.31, "electron's_potential_energy_over_the_mean_at_O_eV": 0.22, "atoms_within_3.5_Å_xyz": "O 0.00 0.00 0.00; Ga 1.63 0.04 0.87; In -0.93 1.78 -0.56; In -0.63 -2.02 0.32; Zn -1.00 0.37 2.36; O 1.79 -1.77 1.15; O 0.98 0.79 2.49; O -2.22 1.40 1.10; O 2.44 -0.64 -1.43; O 0.21 -2.49 -1.73; O -2.41 0.65 -1.76; O -0.71 -1.64 2.49; O 0.69 2.24 -1.98; O 0.72 3.06 0.63; O 2.87 1.39 0.45; O -2.72 -1.74 0.32; In 1.74 0.57 -2.96"}, "cell's_gap_eV": {"r²SCAN": 1.12, "HSE06": 2.2, "DD-PBE0": 3.06, "HISS": 3.15, "HSE06, relaxed": 2.27}, "calculated_static_permittivity_in_the_correction": 13.1, "charges": [{"charge": "+1", "starting_structures": "28", "hydrogen_is": "H on metal", "hydrogen": [{"nearest_O_Å": 2.653, "its_metals": "Ga at 1.73 Å (4 O), In at 1.97 Å (5 O)", "Bader_charge_e": -0.5}], "from_the_chosen_site_Å": 0.37, "film's_change": {"furthest_move": "In by 0.50 Å", "bonds_broken": "2 In–O and 1 Ga–O", "bonds_made": "1 In–O and 2 Ga–O"}, "atoms_within_3.5_Å_xyz": "H 0.00 0.00 0.00; Ga 1.49 -0.21 0.84; In -1.06 1.62 -0.35; In -0.78 -2.44 0.66; O 0.77 0.48 2.49; O 2.30 -0.84 -1.05; O 1.32 -2.02 1.18; O 0.52 2.00 -1.78; O -2.29 1.06 1.30; Zn -1.17 0.09 2.66; O -2.52 0.40 -1.51; O 0.54 2.85 0.79; O 2.67 1.24 0.69; O 0.02 -2.72 -1.43; In 1.65 0.32 -2.71; Ga 2.01 2.49 -0.59; O -0.28 -0.30 -3.29; O -0.93 -1.91 2.76", "H's_wavenumbers_cm⁻¹": [1491, 898, 714], "formation_energy_eV": {"r²SCAN": 3.06, "HSE06": 3.09, "DD-PBE0": 3.48, "HISS": 3.75, "HSE06, relaxed": 3.12}, "of_which_the_images'_correction_in_r²SCAN_eV": 0.11, "to_add_for_a_free_energy_eV": {"for its H, against 0.05 bar of H₂": {"100 °C": 0.31}, "note": "Those two gases can't be in equilibrium together. In H₂, water sets a far lower potential for O, which wasn't calculated."}}, {"charge": "0", "starting_structures": "11, of which 9 gave electrons to the conduction band and 1 trapped their charge elsewhere in the film", "hydrogen_is": "H on metal", "hydrogen": [{"nearest_O_Å": 2.364, "its_metals": "Ga at 1.63 Å (2 O), In at 2.06 Å (5 O)", "Bader_charge_e": -0.44}], "trapped_electrons": {"of_the_highest_filled_level": "Ga with 2 O has 34% (and gains 0.73 e)"}, "from_the_chosen_site_Å": 0.81, "film's_change": {"furthest_move": "O by 2.69 Å", "move_over_0.5_Å": "5 O", "bonds_broken": "3 In–O, 2 Ga–O and 2 Zn–O", "bonds_made": "3 In–O, 1 Ga–O and 2 Zn–O"}, "trapped_electrons'_Kohn–Sham_level_eV": {"r²SCAN": -0.25, "HSE06": -0.8, "DD-PBE0": -1.59, "HISS": -1.4, "HSE06, relaxed": -0.83}, "formation_energy_eV": {"r²SCAN": 6.26, "HSE06": 6.15, "DD-PBE0": 6.19, "HISS": 6.56, "HSE06, relaxed": 6.13}}, {"charge": "−1", "starting_structures": "117, of which 74 gave electrons to the conduction band and 4 went to another place or bonding", "hydrogen_is": "H on metal", "hydrogen": [{"nearest_O_Å": 2.615, "its_metals": "Ga at 1.76 Å (4 O), In at 1.97 Å (5 O)", "Bader_charge_e": -0.51}], "trapped_electrons": {"of_the_highest_filled_level": "Ga with 3 O has 19% (and gains 0.71 e), Zn with 3 O has 16% (and gains 0.42 e)", "closest_of_those_metals": "Ga–Zn at 2.43 Å, against 3.16 in the perfect film"}, "from_the_chosen_site_Å": 0.32, "film's_change": {"furthest_move": "O by 1.84 Å", "move_over_0.5_Å": "4 O, 1 Zn, 2 In and 1 Ga", "bonds_broken": "3 In–O, 1 Ga–O and 2 Zn–O", "bonds_made": "5 In–O and 2 Ga–O"}, "atoms_within_3.5_Å_xyz": "H 0.00 0.00 0.00; Ga 1.57 -0.19 0.77; In -1.06 1.61 -0.42; In -0.79 -2.27 0.53; O 0.81 0.44 2.45; O 1.37 -2.00 1.11; O 2.40 -0.71 -1.02; O 0.57 1.92 -1.92; O 0.02 -2.31 -1.58; O -2.28 1.11 1.27; Zn -1.15 0.14 2.61; O 0.50 2.80 0.74; O -2.54 0.44 -1.55; O 2.64 1.36 0.69; Ga 1.99 2.57 -0.66; O -0.94 -1.89 2.66; Zn 1.96 -2.68 -0.86; O -2.85 -1.91 0.47; In 2.02 0.43 -2.81", "H's_wavenumbers_cm⁻¹": [1422, 901, 719], "trapped_electrons'_Kohn–Sham_level_eV": {"r²SCAN": -0.51, "HSE06": -1.18, "DD-PBE0": -1.98, "HISS": -1.79, "HSE06, relaxed": -1.18}, "formation_energy_eV": {"r²SCAN": 5.67, "HSE06": 5.53, "DD-PBE0": 5.22, "HISS": 5.83, "HSE06, relaxed": 5.49}, "of_which_the_images'_correction_in_r²SCAN_eV": 0.09, "to_add_for_a_free_energy_eV": {"note": "Those two gases can't be in equilibrium together. In H₂, water sets a far lower potential for O, which wasn't calculated."}}], "level_(+1/−1)_from_the_conduction_edge_eV": {"r²SCAN": 1.3, "HSE06": 1.22, "DD-PBE0": 0.87, "HISS": 1.04, "HSE06, relaxed": 1.19}, "stable_charge_at_the_conduction_edge,_before_any_hop": {"r²SCAN": "+1", "HSE06": "+1", "DD-PBE0": "+1", "HISS": "+1", "HSE06, relaxed": "+1"}, "those_methods_agree_on_it": true, "formation_energy_of_this_site's_vacancy_with_no_H,_before_any_settling_elsewhere,_by_charge_eV": {"+2": {"r²SCAN": 3.2, "HSE06": 3.43, "DD-PBE0": 4.22, "HISS": 4.62, "HSE06, relaxed": 3.48}, "0": {"r²SCAN": 3.81, "HSE06": 3.54, "DD-PBE0": 3.59, "HISS": 3.96, "HSE06, relaxed": 3.52}}, "energy_of_filling_it_from_H₂,_for_each_H,_with_electrons_at_the_conduction_edge_eV": {"from charge 0 to +1": {"r²SCAN": -0.75, "HSE06": -0.45, "DD-PBE0": -0.1, "HISS": -0.21, "HSE06, relaxed": -0.4}, "from charge +2 to +1": {"r²SCAN": -0.14, "HSE06": -0.34, "DD-PBE0": -0.73, "HISS": -0.87, "HSE06, relaxed": -0.35}}, "notes": ["At charge 0, in r²SCAN, the highest filled level lies over the conduction edge or within 0.6 eV of it, so in a larger cell the band may take its electrons.", "At charge −1, a start in which the vacancy or its H went to another place or bonding lay 0.4 eV lower in the search."], "note_on_the_runs": "A run of rough relaxations has up to four, with the time of all and the steps of the longest.", "run_times": ["rough r²SCAN relaxations of a search, in our DFT code, 14 runs (168 atoms): 48 to 346 s each on 8 vCPUs (AMD EPYC).", "relaxations with a learned potential, and not DFT, 2 runs (168 atoms): 8 s each on one shared H100.", "rough r²SCAN relaxations of a search, in our DFT code, 61 runs (168 atoms): 119 to 3,362 s each on 4 vCPUs (AMD EPYC, AMD EPYC 9755, Intel Xeon).", "r²SCAN relaxation and single point, in our DFT code, 7 runs (168 atoms): 189 to 661 s each on 8 vCPUs (AMD EPYC, AMD EPYC 9755).", "single points in HSE06, DD-PBE0, HISS, with the search for lower states, in our DFT code, 3 runs (168 atoms): 50 to 139 s each on one H100.", "HSE06 relaxation and single point, in our DFT code, 3 runs (168 atoms): 24 to 63 s each on one H100.", "single points in HSE06, DD-PBE0, HISS, with the search for lower states, in our DFT code, 2 runs (168 atoms): 46 to 76 s each on one H200.", "HSE06 relaxation and single point, in our DFT code, 2 runs (168 atoms): 23 to 32 s each on one H200.", "r²SCAN force constants by finite differences, in our DFT code, 3 runs (168 atoms): 210 to 277 s each on 8 vCPUs (AMD EPYC, AMD EPYC 9755).", "the molecule O₂ in each method, in our DFT code (2 atoms): 291 s on 8 vCPUs (AMD EPYC).", "the molecule H₂ in each method, in our DFT code (2 atoms): 179 s on 8 vCPUs (AMD EPYC).", "single points in r²SCAN, HSE06, DD-PBE0, HISS, with the search for lower states, in our DFT code (168 atoms): 124 s on one H200.", "single points in HSE06, with the search for lower states, in our DFT code (168 atoms): 43 s on one H200."]}